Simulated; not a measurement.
{"step": "AlH(CH3)2F* + RhF5* → Rh(CH3)F5* + AlH(CH3)F*", "face": "RhAl(110)", "about": "Part of a network of reactions for the thermal atomic layer deposition of RhAl on itself. The slab was cut from the crystal at rev-vdW-DF2's lattice (a = 2.990 Å), and is 6.4 Å thick, with its lowest 50% of atoms held and Al and Rh outermost. In rev-vdW-DF2 it had the lowest surface energy of 8 endings of 5 low-index faces that aren't polar, each in its smallest cell, at chemical potentials midway between those of the film's equilibria with its two neighbouring solids. In rev-vdW-DF2's tests of this slab with Cl, CO and an adatom, a finer k-mesh than the energies' moved an energy of adsorption by up to 0.04 eV (2.3%), a wider cell (where the site was the same) by 0.009 eV (0.5%), and more held layers by 0.06 eV (3.7%), where the percentages are of those energies' mean size.", "method": "Plane-wave PAW DFT in our DFT code. rev-vdW-DF2 made the structures and vibrations, from starts that learned potentials proposed, and r²SCAN+rVV10, optB88-vdW and RPBE are single points on those structures. optB88-vdW is close kin to rev-vdW-DF2, so their agreement shows little, and RPBE has no dispersion, so it binds large fragments too weakly. A star marks what is adsorbed. Each fragment is alone in its cell on a clean face, where a film that grows is crowded and rough. Energies are electronic, with no zero-point energy unless they say so. The slab is Al56Rh56, with its lowest 56 atoms held, in a cell of 1.77 nm² by 25 Å, with a dipole correction. Its k-mesh is 2×2 shifted for structures and 2×2 shifted for energies, which are extrapolated from a Gaussian smearing of 0.2 eV. Each energy had a search for lower electronic states. rev-vdW-DF2's also tested for a magnet, and the other methods have spin only where it found one. Wavenumbers are with the slab held still, so by the reduced mass the stretch of a bond to one of its atoms is too low, by up to about half where that atom is much the lighter. Reactants and products are each at their lowest found, and apart, from runs that aren't among those timed here. Atoms count as bonded within 1.22 times the sum of their covalent radii plus 0.1 Å, and hollows of different stacking aren't told apart.", "search": "The learned potential PET-MAD began 36 scans and 80 guesses with the bonds half made, and refined the lowest. Another learned potential climbed from 32 copies of the lowest tops. DFT tried 1 of the lowest paths, and a lower one may exist. Moves between sites and conformers are taken to be faster than the step. One calculator jumped between all these structures, which is the likely cause of any warning on its trajectory's energy.", "known_errors": ["Against 15 barriers of small molecules on Ru, Rh, Ir and NiAl, derived from measurements (three are those of functionals that match molecular beams, one of them RPBE), the mean absolute error was 0.41 eV (46% of the mean size) in rev-vdW-DF2, 0.50 (55%) in r²SCAN+rVV10, 0.35 (39%) in optB88-vdW and 0.16 (18%) in RPBE. On average rev-vdW-DF2 put the 7 from the gas 0.56 eV (77%) too low, the 5 splittings on the surface 0.29 eV (31%) too low and the 3 recombinations 0.28 eV (22%) too high. In rev-vdW-DF2, 29 differences between them of over 0.2 eV (0.87 on average) were 58% off, and 86% had the right sign. So rev-vdW-DF2 missed our pass mark (0.2 eV and 25%, with differences under 50% off and 85% right in sign). RPBE met it. Trends between faces are barely tested. No measured case had a halogen, a precursor or a large ligand, or was on Mo or a silicide.", "In all 26 whole reactions that were checked against tabulated enthalpies (of metal halides, carbonyls and RuO₄), all four methods put the way from the gaseous precursor to the film too far uphill, by a mean 1.6 to 1.9 eV a molecule (47% to 57% of the mean size). Their spread doesn't show this error, and how it's shared among the steps is unknown.", "A random 162 steps were searched again on PET-MAD alone, about three times as hard and from another seed. In rev-vdW-DF2 its top was over 0.1 eV lower (about 14% of a typical barrier) in 24, and that much higher in 11. Only 10 of the lower ones were converged saddles that lead to the products, and those were at most 0.5 eV lower.", "As a test of the program alone, VASP made r²SCAN+rVV10 single points on the same structures for 1099 steps of smaller fragments without spin. Its barriers differed from our DFT code's by a mean 0.004 eV (0.6% of their mean size), and by at most 0.03."], "outcome": "On the lowest proposed path DFT couldn't converge this step's saddle, so the barrier is only an estimate, which may be too high or too low. The top is no stationary point: DFT relaxed it with its reacting coordinates held where PET-MAD's path was highest, and with springs on any other bond within the adsorbate that was about to part. ", "reaction_energy_eV": {"rev-vdW-DF2": 1.08, "r²SCAN+rVV10": 1.32, "optB88-vdW": 1.14, "RPBE": 0.75, "range": "0.57 eV, 53% of their mean size (0.24 eV without RPBE)", "signs": "agree"}, "in_rev-vdW-DF2": {"apart": {"AlH(CH3)2F*": "Al to 2 Al and 2 Rh; C to 1 Rh; F to 1 Al; H to 1 Rh", "RhF5*": "Rh to 1 Rh; F to 1 Al (×4)", "AlH(CH3)F*": "Al to 2 Al and 2 Rh; F to 1 Al; H to 1 Rh", "Rh(CH3)F5*": "F to 1 Al (×2); F to 1 Rh"}, "at_the_top": {"bonds_to_the_slab_Å": {"Al1–Rh(s)": [2.53, 2.56], "Al1–Al(s)": [2.77, 3.08], "C6–Al(s)": [2.21], "C6–Rh(s)": [2.38], "H9–Rh(s)": [1.98], "F10–Al(s)": [1.91], "H11–Rh(s)": [1.65], "Rh12–Rh(s)": [2.48], "Rh12–Al(s)": [2.58, 2.9], "F13–Al(s)": [1.76], "F14–Al(s)": [1.84], "F14–Rh(s)": [2.37], "F15–Al(s)": [1.78], "F17–Al(s)": [1.78]}, "own_bonds_Å": {"Al1–C2": 1.95, "C6–H9": 1.15, "Al1–F10": 1.83, "Al1–H11": 1.89, "C6–Rh12": 2.51, "Rh12–F13": 2.3, "Rh12–F14": 2.29, "Rh12–F15": 2.3, "Rh12–F16": 1.95, "Rh12–F17": 2.28}, "bader_charge_e": -3.27, "bader_charges_e": {"Al1": 2.16, "C2": -0.74, "C6": -0.6, "F10": -0.95, "Rh12": 0.86, "F13": -0.83, "F14": -0.81, "F15": -0.83, "F16": -0.58, "F17": -0.83}, "work_function_eV": {"clean": 5.02, "with_it": 5.66}, "d_band_centre_of_the_bonded_atoms_when_clean_eV": -1.62, "moment_of_the_cell_μB": 1.45, "largest_move_of_a_slab_atom_Å": 0.39, "wavenumbers_cm-1": "181i 108i 51 69 74 81 93 97 104 107 136 141 153 163 165 183 194 224 230 245 274 276 303 314 326 334 390 407 433 446 481 514 534 621 624 653 667 876 1179 1217 1277 1363 1392 1399 1707 2489 2896 2933 3003 3020 3036", "structure_Å": "Al1 0.00 0.00 1.96; C2 -0.18 0.84 3.70; H3 0.80 0.96 4.19; H4 -0.80 0.20 4.36; H5 -0.66 1.83 3.64; C6 2.53 3.25 2.01; H7 1.85 2.58 2.55; H8 2.88 4.04 2.69; H9 3.51 2.66 1.91; F10 1.03 -1.51 2.05; H11 -1.59 -0.96 1.60; Rh12 1.37 5.47 1.97; F13 -0.71 6.44 1.83; F14 -0.19 3.82 1.68; F15 1.43 7.75 1.74; F16 1.28 5.38 3.92; F17 3.58 5.96 1.71; Al(s) -1.40 1.81 -0.11; Al(s) 1.17 -1.76 0.17; Rh(s) 1.02 0.90 -0.18; Rh(s) -1.40 -0.79 -0.04; Al(s) 1.06 3.45 0.38; Rh(s) 3.49 2.59 -0.07; Al(s) 3.55 5.26 0.07; Rh(s) 1.08 6.05 -0.43; Al(s) -1.41 6.99 0.32; Rh(s) -1.43 4.42 -0.25; Al(s) 1.09 8.71 0.29"}}, "notes": ["Whatever has over nine atoms other than H is in a wider cell than the rest. Each energy is taken against its own cell's clean slab.", "In r²SCAN+rVV10 the top lies below the reactants or the products, so the barrier is only the rise to the higher of those."], "notes_on_the_results": {"doubts": ["AlH(CH3)2F* is 0.33 eV higher in rev-vdW-DF2 in the lowest pose found with no bond past the usual limit."]}, "run_times": ["a search for a fragment's poses with the learned potential PET-MAD (123 atoms): 627 s on 16 vCPUs (AMD EPYC).", "a search for a step's saddles with the learned potential PET-MAD (129 atoms): 7,165 s on 16 vCPUs (Intel Xeon).", "rev-vdW-DF2 search for a saddle and its ends in our DFT code, with the learned potential PET-MAD choosing the steps (129 atoms): 9,608 s on 16 vCPUs (Intel Xeon).", "rev-vdW-DF2 relaxation of a slab in our DFT code (112 atoms): 67 s on 16 vCPUs (AMD EPYC).", "rev-vdW-DF2 single point on a slab in our DFT code, with a search for lower electronic states, 3 runs (112 to 129 atoms): 44 to 822 s each on 16 vCPUs (AMD EPYC, Intel Xeon).", "r²SCAN+rVV10 single point on a slab in our DFT code, with a search for lower electronic states, 2 runs (112 to 129 atoms): 207 to 431 s each on 16 vCPUs (AMD EPYC).", "optB88-vdW single point on a slab in our DFT code, with a search for lower electronic states, 2 runs (112 to 129 atoms): 58 to 479 s each on 16 vCPUs (AMD EPYC, Intel Xeon).", "RPBE single point on a slab in our DFT code, with a search for lower electronic states, 2 runs (112 to 129 atoms): 45 to 272 s each on 16 vCPUs (AMD EPYC).", "searches for saddles and their ends with a learned potential, and not DFT (129 atoms): 55 s on one shared H100.", "rev-vdW-DF2 force constants of an adsorbate by finite differences in our DFT code, 3 runs (129 atoms): 1,436 to 3,882 s each on 16 vCPUs (AMD EPYC, Intel Xeon)."]}